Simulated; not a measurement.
{"formula": "NdEr3S6", "space_group": "P2_1/m", "property": "electronic permittivity and Born charges", "method": {"name": "HSE06 perturbation theory, with the ions held, on the structure from r²SCAN", "program": "our DFT code", "known_error": "In our tests of HSE06 on 19 crystals without moments, the electronic permittivity was typically 2% from the measured one, and at worst 35% too low, but no tested crystal had 4f in the core."}, "notes": ["The indices and the reflectance, at normal incidence, hold well below the gap and above the vibrations, and the polarisability is by Clausius and Mossotti's relation. A single permittivity is a mean over directions, and the single index and the reflectance follow from the mean electronic permittivity. The principal indices are listed lowest first, and the birefringence is their spread.", "Tensors have x along a and y in the plane of a and b, and a Born tensor is that of the atom at its site's listed position, with a row for each direction of the field. An element's sites are numbered in the structure's order.", "The structure's stability wasn't tested in HSE06.", "The remaining notes are on the crystal's structure and ground state.", "Nd and Er are calculated as trivalent, with their 4f electrons held in the core, so those moments and levels are left out. Their PAW files are pslibrary's, regenerated with an added f projector that was set by agreement with VASP.", "The gap in r²SCAN is typically 20 to 30% too narrow, by our tests."], "caution": "Some of these results are doubtful; see the notes after them.", "structure": {"cell": {"a": 10.992, "b": 3.952, "c": 11.262, "beta": 108.85}, "sites": [["Nd", "2e", 0.0492, 0.25, 0.1952], ["Er", "2e", 0.1614, 0.25, 0.5868], ["Er", "2e", 0.4412, 0.25, 0.3328], ["Er", "2e", 0.6801, 0.25, 0.0019], ["S", "2e", 0.1186, 0.25, 0.9635], ["S", "2e", 0.3944, 0.25, 0.5584], ["S", "2e", 0.4777, 0.25, 0.1117], ["S", "2e", 0.7343, 0.25, 0.7719], ["S", "2e", 0.8027, 0.25, 0.2513], ["S", "2e", 0.9182, 0.25, 0.5932]], "relaxed_in": "r²SCAN", "starting_structure": "a calculated one from the Materials Project"}, "values": {"electronic_permittivity": 6.05, "refractive_index": 2.46, "principal_refractive_indices": [2.436, 2.468, 2.474], "birefringence": 0.038, "reflectance_below_the_gap": 0.178, "electronic_polarisability_Å3_per_formula_unit": 34.7, "electronic_permittivity_tensor": [[5.95, 0, -0.06], [0, 6.09, 0], [-0.06, 0, 6.1]], "born_charges_e": [{"site": "Nd", "mean": 3.87, "tensor": [[3.76, 0, -0.17], [0, 4.01, 0], [-0.33, 0, 3.85]]}, {"site": "Er1", "mean": 3.85, "tensor": [[3.82, 0, -0.27], [0, 4.24, 0], [-0.08, 0, 3.5]]}, {"site": "Er2", "mean": 3.9, "tensor": [[3.07, 0, 0.33], [0, 4.12, 0], [0.12, 0, 4.49]]}, {"site": "Er3", "mean": 3.72, "tensor": [[3.89, 0, 0.09], [0, 3.58, 0], [0.37, 0, 3.69]]}, {"site": "S1", "mean": -2.52, "tensor": [[-2.32, 0, -0.32], [0, -2.93, 0], [-0.33, 0, -2.29]]}, {"site": "S2", "mean": -2.65, "tensor": [[-3.15, 0, -0.05], [0, -2.35, 0], [-0.02, 0, -2.46]]}, {"site": "S3", "mean": -2.45, "tensor": [[-2.57, 0, 0.41], [0, -2.26, 0], [0.25, 0, -2.53]]}, {"site": "S4", "mean": -2.6, "tensor": [[-2.74, 0, -0.43], [0, -3.0, 0], [-0.22, 0, -2.07]]}, {"site": "S5", "mean": -2.52, "tensor": [[-1.84, 0, 0.2], [0, -2.51, 0], [0.23, 0, -3.21]]}, {"site": "S6", "mean": -2.6, "tensor": [[-1.92, 0, 0.2], [0, -2.9, 0], [0.02, 0, -2.97]]}]}, "ground_state": {"method": "r²SCAN", "program": "our DFT code", "energy_above_hull_meV_per_atom": 0, "magnetic_order_without_4f_moments": "none"}, "notes_on_the_results": {"notes": ["The field's k-mesh was a little too coarse. So HSE06's response is corrected by two thirds of the change that r²SCAN shows from that mesh to a converged one, since HSE06's electronic permittivity changed by about that share in our tests. Uncorrected, the mean electronic permittivity is 5.97.", "Where the gap without exact exchange is narrow or closed, as it is here, HSE06's electronic permittivity can be far off."]}, "run_times": {"this_property": ["Our DFT code, HSE06 single point (20 atoms, 18 k-points): 3.5 min on 16 vCPUs (Intel Xeon).", "Our DFT code, HSE06 DFPT permittivity and Born charges with their ground state (20 atoms, 18 k-points): 21 min on 32 vCPUs (AMD EPYC).", "Our DFT code, r²SCAN DFPT permittivity and Born charges with their ground state, 2 runs (20 atoms): 49 s (18 k-points) and 9.8 min (48 k-points, 336-point k-mesh for the field's response in a reduced basis) on 16 vCPUs (AMD EPYC).", "Together these used 15 vCPU-hours."]}}